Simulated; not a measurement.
{"formula": "SrCaZnSbAs", "space_group": "Cmc2_1", "property": "surface energy and band edges", "of": {"face": "(1 0 0)", "termination": "SrCaZnSbAs, with SrCaZnSbAs at 2.20 Å beneath it as cut"}, "method": {"name": "r²SCAN+rVV10 on a slab, with HSE06 for the band edges that are marked so", "program": "dft", "known_error": "In our tests on ten faces, ionisation energies were on average 0.4 eV off in HSE06 and 0.8 in r²SCAN, and up to 1.1 and 1.7 too low (MgO), and seven faces' affinities 0.3 and 0.4 eV off on average, and up to 0.9 and 1.2; the surface energy is untested."}, "notes": ["The cut breaks 6.4 Ca–Sb (3.15 to 3.16 Å), 3.2 Sr–As (3.10 Å), 3.2 Sr–Sb (3.33 Å) and 3.2 Zn–As (2.57 Å) bonds per nm², besides 3.2 Ca–Zn (3.18 Å) contacts, for the two new faces together.", "The slab is bare and stoichiometric. A learned potential (PET-OMat) chose its cut and starting positions, from which r²SCAN+rVV10 relaxed it, with its middle held. A reconstruction may have been missed.", "The values leave out spin–orbit coupling.", "The remaining notes are on the crystal's structure and ground state.", "Without spin–orbit coupling, a narrow gap in r²SCAN+rVV10 of a compound of Sb, Te, Hg or Tl can be too wide as well as too narrow."], "values": {"surface_energy_J_per_m2": 0.93, "ionisation_energy_eV": 3.63, "electron_affinity_eV": 2.94, "ionisation_energy_hse06_eV": 3.74, "electron_affinity_hse06_eV": 2.76, "gap_at_face_eV": 0.69, "tensile_surface_stress_averaged_over_directions_N_per_m": 0.5, "outer_atoms_move_out_from_slab_middle_A": {"Sb": 0.14, "Zn": -0.26, "Sr": -0.04, "As": 0.04, "Ca": -0.11}}, "structure": {"cell": {"a": 4.392, "b": 16.537, "c": 7.512}, "sites": [["Sr", "4a", 0, 0.2175, 0], ["Ca", "4a", 0, 0.0285, 0.3551], ["Zn", "4a", 0, 0.4101, 0.1962], ["Sb", "4a", 0, 0.4305, 0.5681], ["As", "4a", 0, 0.1596, 0.609]], "relaxed_in": "r²SCAN+rVV10", "starting_structure": "a calculated one from the Open Quantum Materials Database", "slab": {"atoms": 80, "thickness_A": 17.6, "surface_cell": {"a": 7.51, "b": 16.54, "gamma": 90.0}}}, "ground_state": {"method": "r²SCAN+rVV10", "program": "dft", "energy_above_hull_meV_per_atom": 21, "magnetic_order": "none"}, "run_times": {"this_property": ["The learned potential PET-OMat, first guess at the structure, which DFT may not use (10 atoms): 9 s on 4 vCPUs (Intel Xeon).", "The learned potential PET-OMat, screening and relaxations of candidate slabs, 3 runs (at most 128 atoms): from 42 s (1 face) to 4.0 min (13 faces) on 16 vCPUs, summing to 5.6 min.", "r²SCAN+rVV10 relaxation in a fixed cell, 8 runs (cell with vacuum): from 13 s (20 atoms, 18 k-points, 6 steps) to 1.9 min (80 atoms, 6 k-points, 6 steps) on 16 vCPUs, summing to 6.2 min.", "r²SCAN+rVV10 single point, 11 runs: from 9 s (20 atoms, 28 k-points, cell with vacuum) to 66 s (80 atoms, 8 k-points, cell with vacuum) on 16 vCPUs, summing to 5.2 min.", "r²SCAN+rVV10 single point, 4 runs: from 24 s (10 atoms, 120 k-points) to 27 s (20 atoms, 12 k-points, cell with vacuum) on 4 vCPUs, summing to 1.7 min.", "r²SCAN+rVV10 single point with band energies, 4 runs (cell with vacuum): from 65 s (30 atoms, 28 k-points, bands at 26 k-points) to 3.7 min (80 atoms, 8 k-points, bands at 14 k-points) on 16 vCPUs (AMD EPYC), summing to 7.5 min.", "r²SCAN+rVV10 single point with band energies, 2 runs (10 atoms, bands at 1 k-point): 12 s (72 k-points) and 13 s (80 k-points) on 4 vCPUs (AMD EPYC).", "HSE06 single point with band energies (10 atoms, 72 k-points, bands at 2 k-points): 32 s on 16 vCPUs (AMD EPYC).", "HSE06 single point, 4 runs (cell with vacuum): from 49 s (20 atoms, 12 k-points) to 2.4 min (50 atoms, 3 k-points) on 16 vCPUs (AMD EPYC), summing to 5.8 min.", "Together these used 8.4 vCPU-hours.", "These runs were for 4 cuts of its faces together."]}}